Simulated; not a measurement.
{"film": "amorphous GeS₂", "guest": "Fe", "method": "Plane-wave PAW DFT in our DFT code, at Γ, in fixed periodic cells with one added atom of the guest. Many starts were proposed by a learned potential, and r²SCAN found every structure here, with a cutoff of 330 eV, coarse grids and a held total spin. Energies are single points at those structures, with a free spin and the program's search for lower electronic states, in r²SCAN, r²SCAN+rVV10 and PBEsol at 570 eV, and in HSE06 and DD-PBE0 at 510 eV. (The cutoffs are smooth, and the program's warnings quote their upper ends, 10% higher.) Another method may prefer another site, spin or path than r²SCAN's. DD-PBE0 is PBE0 with 1/ε∞ of exact exchange, here 0.23. A full shell with a wide gap was tested for a magnetic state only in r²SCAN. There is no spin–orbit coupling, and no thermal or zero-point term. A cell's highest filled and lowest empty Kohn–Sham levels are given where they lie at the guest, shifted for its images, which can put them outside the gap.", "cells": "The film is modelled by 6 periodic cells, with no surface, which were chosen from 10 for a low energy and a wide gap. First a learned NEP potential quenched them from the melt at a median rate of about 0.5 K/ps under 0.3 GPa, and the learned PET-MAD-S 1.6 annealed those. r²SCAN, in an earlier build of our DFT code, then aged each by keeping whichever of over 100 local disturbances lowered it, and r²SCAN+rVV10 relaxed it to zero stress. This record uses 2 of them. ", "check_against_measurements": "We found no measured energy of solution or charge level to check these against. In As₂Se₃, cells with Cu, Ag or Au are stablest at −1 at mid-gap, while tracers of all three drift as about +1 in the real glass. In HSE06, +1 lies under 0.1 eV higher (4% of the gap or less). The guest's Bader charge is nearly the same at both, so the glass holds the two further electrons. Ten ions' bonds in silica, two silicate glasses and As₂Se₃ were a mean of 3.7% from those in X-ray absorption, and mostly too long, which missed our mark of 3%. The measured ions have compensating charges nearby, which these lack, and six are in a glass of another composition.", "known_errors": "Cells scatter by a median 0.14 eV, and in 10 trials another seed's first search moved the stablest energy by a mean of 0.15 eV (each about 6% of a typical one), and at worst by 0.65 eV. In cells four times as large, 9 energies at charge +1 moved by a mean of 0.02 eV (about 1%), 16 at +2 by 0.10 eV (2%), and 10 at higher charges by 0.25 eV (5%), and at worst by 0.53 eV. About a tenth of charged sites have a potential that is centred away from the guest, and can be further off. VASP's r²SCAN, at the same structures, differed from 21 energies of solution by a mean of 0.04 eV (1.5%). A search twice as hard found a site over 0.1 eV lower for 16 of 81 charges, and ended that much higher for 3. Real films have rarer and deeper sites, and other defects, than a few small cells do, and their density may differ.", "film_alone": {"atoms_in_a_cell": {"Ge": 34, "S": 68}, "density_g_per_cm3": 2.77, "r²SCAN_permittivity_at_Γ_as_a_median_of_three_cells": {"static": 6.29, "optical": 4.33}, "flaws_summed_over_these_cells": {"Ge with 2 bonds": 3, "Ge with 3 bonds": 2}}, "definitions": "An energy of solution is that of moving one atom from its own crystal (ferromagnetic bcc Fe, relaxed in each semilocal method on a dense mesh), or from the vacuum, to the lowest site found in a cell. Any electrons go to or from the middle of that method's gap. A real contact sets another Fermi level, and each eV higher adds the charge × 1 eV, so a negative energy needn't mean that the metal dissolves. A charge is the whole cell's, and needn't be the guest's oxidation state. Its images are corrected by Kumagai and Oba's scheme. Charges from −1 to +3 were tried. A learned potential relaxed over 100 starts in a cell, in its voids and its bonds, and at each charge r²SCAN relaxed the lowest few and some others. The guest replaces no atom, so a slow reaction with the film could end lower. A charge has values only if r²SCAN leaves no loose electron, hole or spin in the film in at least half of the cells, though the film's own bonds may take up or give a pair of electrons. A level under 0 or over the gap lies in a band. Two of the film's atoms count as bonded up to 0.33 Å over their covalent radii's sum, unless both are Si, Ge, B or P and they share two or more N, O or C neighbours. A bond is listed as broken or made only if their distance also changes by over 0.5 Å, and a metal's contacts with metals, Si or Ge aren't listed.", "stablest_charge_at_mid-gap": {"r²SCAN": "0", "r²SCAN+rVV10": "0", "PBEsol": "0", "HSE06": "0", "DD-PBE0": "0"}, "its_mean_energy_of_solution_eV": {"from_its_crystal": {"r²SCAN+rVV10": -0.29, "PBEsol": 0.16}, "from_the_free_atom": {"r²SCAN": -4.9, "r²SCAN+rVV10": -5.18, "PBEsol": -5.5, "HSE06": -4.34, "DD-PBE0": -4.38}}, "references'_moments_μB": {"the_free_atom": 4.0, "an_atom_of_its_crystal": {"r²SCAN": 2.6, "r²SCAN+rVV10": 2.6, "PBEsol": 2.1}}, "methods_agree_on": {"the_stablest_charge": true, "the_sign_from_its_crystal": false, "the_sign_from_the_free_atom": true}, "by_charge": {"−1": {"mean_from_its_crystal_eV": {"r²SCAN": -0.08, "r²SCAN+rVV10": -0.1, "PBEsol": 0.24}, "mean_from_the_free_atom_eV": {"r²SCAN": -4.71, "r²SCAN+rVV10": -4.99, "PBEsol": -5.42, "HSE06": -3.71, "DD-PBE0": -3.78}, "r²SCAN_lowest_sites": {"cell 1": {"from_its_crystal_eV": 0.46, "charge_correction_in_that_eV": 0.19, "film's_bonds_changed": {"broken": {"Ge–S": 1}}, "neighbours_Å": "S 2.31, S 2.32, Ge 2.36, S 2.37, S 2.53", "guest's_Bader_charge_e": 0.89, "cell's_moment_μB": 3.0, "guest's_Hirshfeld_moment_μB": 3.04, "highest_filled_level": {"share_on_the_guest": 0.52}, "lowest_empty_level": {"share_on_the_guest": 0.53}, "atoms_within_3.6_Å_of_the_guest_xyz": "S 0.91 1.70 -1.27; S 0.25 -2.23 -0.59; Ge -1.57 0.48 1.69; S 0.80 0.19 2.22; S -2.48 0.21 -0.48; Ge -1.48 -2.19 -2.26"}, "cell 2": {"from_its_crystal_eV": -0.63, "charge_correction_in_that_eV": 0.18, "film's_bonds_changed": {"broken": {"S–S": 1}}, "neighbours_Å": "S 2.23, S 2.32, S 2.33, Ge 2.49, S 2.55", "guest's_Bader_charge_e": 0.96, "cell's_moment_μB": 3.0, "guest's_Hirshfeld_moment_μB": 2.83, "lowest_empty_level": {"share_on_the_guest": 0.23}, "atoms_within_3.6_Å_of_the_guest_xyz": "S 1.50 1.61 0.29; S -1.10 0.94 -1.82; S -1.14 -1.97 -0.48; Ge 1.25 -1.18 1.80; S -0.64 0.01 2.47; Ge 2.91 0.91 -1.22; Ge 0.08 0.29 -3.54"}}}, "0": {"mean_from_its_crystal_eV": {"r²SCAN+rVV10": -0.29, "PBEsol": 0.16}, "mean_from_the_free_atom_eV": {"r²SCAN": -4.9, "r²SCAN+rVV10": -5.18, "PBEsol": -5.5, "HSE06": -4.34, "DD-PBE0": -4.38}, "r²SCAN_lowest_sites": {"cell 1": {"from_its_crystal_eV": -0.17, "film's_bonds_changed": {"broken": {"Ge–S": 1}}, "neighbours_Å": "S 2.31, S 2.38, S 2.46, S 2.53, S 2.92", "guest's_Bader_charge_e": 1.08, "cell's_moment_μB": 4.0, "guest's_Hirshfeld_moment_μB": 3.44, "highest_filled_level": {"share_on_the_guest": 0.84}, "lowest_empty_level": {"share_on_the_guest": 0.59}, "atoms_within_3.6_Å_of_the_guest_xyz": "S 1.07 -1.69 1.16; S 1.41 -0.20 -1.91; S -1.62 1.36 1.26; S -2.04 -1.47 -0.27; S 1.51 2.49 0.28; Ge -2.60 -0.63 1.72; Ge -0.54 -3.22 0.23; Ge 2.61 -1.89 -0.60"}, "cell 2": {"film's_bonds_changed": "none", "neighbours_Å": "S 2.31, S 2.35, S 2.35, S 2.41", "guest's_Bader_charge_e": 1.08, "cell's_moment_μB": 4.0, "guest's_Hirshfeld_moment_μB": 3.44, "highest_filled_level": {"share_on_the_guest": 0.76}, "lowest_empty_level": {"share_on_the_guest": 0.71}, "atoms_within_3.6_Å_of_the_guest_xyz": "S -0.34 -1.62 1.61; S -0.49 2.07 1.00; S 2.10 0.12 -1.06; S -1.08 0.60 -2.07; Ge -0.69 2.70 -1.15; Ge 0.95 0.19 -3.02; S -3.50 -0.48 0.34; Ge -2.55 -1.16 2.24; Ge 2.60 2.47 -0.15"}}}, "+1": {"mean_from_its_crystal_eV": {"r²SCAN": 0.55, "r²SCAN+rVV10": 0.52, "PBEsol": 0.76}, "mean_from_the_free_atom_eV": {"r²SCAN": -4.08, "r²SCAN+rVV10": -4.36, "PBEsol": -4.89, "HSE06": -3.24, "DD-PBE0": -3.29}, "r²SCAN_lowest_sites": {"cell 1": {"from_its_crystal_eV": 0.5, "charge_correction_in_that_eV": 0.24, "film's_bonds_changed": {"broken": {"Ge–S": 1}}, "neighbours_Å": "S 2.35, S 2.37, S 2.38, Ge 2.41, S 2.42", "guest's_Bader_charge_e": 0.97, "cell's_moment_μB": 3.0, "guest's_Hirshfeld_moment_μB": 3.01, "highest_filled_level": {"share_on_the_guest": 0.36}, "lowest_empty_level": {"share_on_the_guest": 0.18}, "atoms_within_3.6_Å_of_the_guest_xyz": "S -1.91 0.71 1.18; S 1.27 -0.40 -1.96; S 0.76 -1.95 1.14; Ge -0.92 -2.20 -0.35; S 1.20 2.08 0.22; Ge 2.40 -2.17 -0.61"}, "cell 2": {"from_its_crystal_eV": 0.6, "charge_correction_in_that_eV": 0.23, "film's_bonds_changed": "none", "neighbours_Å": "S 2.32, S 2.34, S 2.35, S 2.37", "guest's_Bader_charge_e": 1.18, "cell's_moment_μB": 5.0, "guest's_Hirshfeld_moment_μB": 3.62, "atoms_within_3.6_Å_of_the_guest_xyz": "S -0.41 2.01 1.07; S 2.11 0.13 -1.00; S -0.28 -1.60 1.70; S -1.06 0.62 -2.02; Ge -0.66 2.73 -1.09; Ge 0.99 0.17 -2.98; S -3.44 -0.31 0.51"}}}, "+2": {"mean_from_its_crystal_eV": {"r²SCAN": 1.35, "r²SCAN+rVV10": 1.33, "PBEsol": 1.75}, "mean_from_the_free_atom_eV": {"r²SCAN": -3.28, "r²SCAN+rVV10": -3.55, "PBEsol": -3.91, "HSE06": -2.67, "DD-PBE0": -2.7}, "r²SCAN_lowest_sites": {"cell 1": {"from_its_crystal_eV": 1.59, "charge_correction_in_that_eV": 0.83, "film's_bonds_changed": "none", "neighbours_Å": "S 2.35, S 2.38, S 2.40, S 2.54", "guest's_Bader_charge_e": 1.14, "cell's_moment_μB": 4.0, "guest's_Hirshfeld_moment_μB": 3.48, "lowest_empty_level": {"share_on_the_guest": 0.74}, "atoms_within_3.6_Å_of_the_guest_xyz": "S -2.11 -0.56 -0.87; S -0.19 -0.52 2.32; S 0.28 2.37 -0.19; S 2.31 -0.51 -0.93; S 0.08 -3.07 -0.70"}, "cell 2": {"from_its_crystal_eV": 1.11, "charge_correction_in_that_eV": 0.79, "film's_bonds_changed": {"broken": {"Ge–S": 1}}, "neighbours_Å": "S 2.23, S 2.34, S 2.36, S 2.37", "guest's_Bader_charge_e": 1.07, "cell's_moment_μB": 4.0, "guest's_Hirshfeld_moment_μB": 3.35, "highest_filled_level": {"share_on_the_guest": 0.74}, "lowest_empty_level": {"share_on_the_guest": 0.56}, "atoms_within_3.6_Å_of_the_guest_xyz": "S -0.38 1.33 -1.75; S 1.12 -1.76 -1.06; S -2.23 -0.30 0.71; S 1.50 0.51 1.75; Ge -0.88 -0.07 -3.36; Ge 0.95 -3.31 0.60; Ge -2.38 1.51 2.08"}}}, "+3": {"mean_from_its_crystal_eV": {"r²SCAN": 3.13, "r²SCAN+rVV10": 3.1, "PBEsol": 3.35}, "mean_from_the_free_atom_eV": {"r²SCAN": -1.5, "r²SCAN+rVV10": -1.78, "PBEsol": -2.3, "HSE06": -0.68, "DD-PBE0": -0.71}, "r²SCAN_lowest_sites": {"cell 1": {"from_its_crystal_eV": 3.37, "charge_correction_in_that_eV": 1.74, "film's_bonds_changed": "none", "neighbours_Å": "S 2.37, S 2.42, S 2.44, S 2.47, S 2.77", "guest's_Bader_charge_e": 1.15, "cell's_moment_μB": 3.0, "guest's_Hirshfeld_moment_μB": 3.49, "atoms_within_3.6_Å_of_the_guest_xyz": "S 1.52 -1.81 -0.08; S -1.77 -0.48 1.59; S -0.74 0.10 -2.32; S 1.92 1.41 -0.66; S -1.08 2.54 0.19; Ge -1.31 2.29 -2.05; Ge 1.07 3.23 0.33; S 1.55 -0.17 3.17"}, "cell 2": {"from_its_crystal_eV": 2.89, "charge_correction_in_that_eV": 1.78, "film's_bonds_changed": {"broken": {"Ge–S": 1}}, "neighbours_Å": "S 2.19, S 2.29, S 2.34, S 2.39", "guest's_Bader_charge_e": 1.22, "cell's_moment_μB": 5.0, "guest's_Hirshfeld_moment_μB": 3.68, "lowest_empty_level": {"share_on_the_guest": 0.71}, "atoms_within_3.6_Å_of_the_guest_xyz": "S -0.43 1.33 -1.68; S 1.08 -1.72 -1.06; S 1.49 0.58 1.71; S -2.28 -0.26 0.68; Ge 0.94 -3.31 0.59; Ge -0.89 -0.04 -3.41; Ge -2.36 1.59 2.08"}}}}, "doubts": ["Some of these results are doubtful; see the notes after them."], "notes_on_the_results": {"doubts": ["At charge −1 in cell 1, the guest binds to or undoes a flaw of the cell's own (Ge with 2 bonds), which may hold some of the charge, and may be rarer in a real film.", "At charge −1 in cell 2, the guest binds to or undoes a flaw of the cell's own (Ge with 3 bonds), which may hold some of the charge, and may be rarer in a real film.", "At charge 0 in cell 1, the guest binds to or undoes a flaw of the cell's own (Ge with 2 bonds), which may hold some of the charge, and may be rarer in a real film.", "At charge 0 in cell 2, the film ends 0.37 eV lower in r²SCAN once the guest is taken out again, and that gain isn't counted.", "At charge +1 in cell 1, the guest binds to or undoes a flaw of the cell's own (Ge with 2 bonds), which may hold some of the charge, and may be rarer in a real film.", "At charge +1 in cell 2, in HSE06 and DD-PBE0, a hole lies in the film, or in a new bond between its anions.", "At charge +1 in cell 2, the program questions the state or energy in HSE06 and DD-PBE0 (changed_orbitals).", "At charge +1 in cell 2, the film ends 0.37 eV lower in r²SCAN once the guest is taken out again, and that gain isn't counted.", "At charge +2 in cell 1, the guest binds to or undoes a flaw of the cell's own (Ge with 2 bonds), which may hold some of the charge, and may be rarer in a real film.", "At charge +3 in cell 1, in r²SCAN, r²SCAN+rVV10, PBEsol, HSE06 and DD-PBE0, a hole lies in the film, or in a new bond between its anions.", "At charge +3 in cell 1, the guest binds to or undoes a flaw of the cell's own (Ge with 2 bonds), which may hold some of the charge, and may be rarer in a real film."]}, "run_times": ["the guest's starting places, by geometry alone, 2 runs: 8 to 9 s each on 4 vCPUs (AMD EPYC 9755).", "relaxations with a learned potential, and not DFT, 20 runs (103 atoms): 2 to 34 s each on one shared H100.", "relaxations at each charge, in r²SCAN at the searches' cutoff, in our DFT code, 2 runs (103 atoms): 371 to 416 s each on one H100.", "single points in r²SCAN, then r²SCAN+rVV10, then PBEsol, with the search for lower states, in our DFT code, 12 runs (102 to 103 atoms): 80 to 1,145 s each on 8 vCPUs (AMD EPYC, AMD EPYC 9755).", "single points in HSE06, then DD-PBE0, with the search for lower states, in our DFT code, 2 runs (102 atoms): 15 to 22 s each on one H200.", "single points in HSE06, then DD-PBE0, with the search for lower states, in our DFT code, 10 runs (103 atoms): 50 to 79 s each on one H100.", "relaxations of the film with the guest taken out, in r²SCAN at the searches' cutoff, in our DFT code, 2 runs (102 atoms): 681 to 1,359 s each on 4 vCPUs (AMD EPYC 9755).", "single points in r²SCAN, with the search for lower states, in our DFT code, 2 runs (102 atoms): 231 to 535 s each on 8 vCPUs (AMD EPYC 9755).", "the free atom in r²SCAN, in our DFT code (1 atoms): 56 s on 8 vCPUs (AMD EPYC).", "the free atom in r²SCAN+rVV10, in our DFT code (1 atoms): 90 s on 8 vCPUs (AMD EPYC).", "the free atom in PBEsol, in our DFT code (1 atoms): 75 s on 8 vCPUs (AMD EPYC).", "the free atom in HSE06, in our DFT code (1 atoms): 60 s on 8 vCPUs (AMD EPYC).", "the free atom in DD-PBE0, in our DFT code (1 atoms): 337 s on 8 vCPUs (Intel Xeon).", "the guest's own crystal, relaxed in r²SCAN, in our DFT code (1 atoms): 8 s on 8 vCPUs (AMD EPYC).", "the guest's own crystal, relaxed in r²SCAN+rVV10, in our DFT code (1 atoms): 10 s on 8 vCPUs (AMD EPYC).", "the guest's own crystal, relaxed in PBEsol, in our DFT code (1 atoms): 7 s on 8 vCPUs (AMD EPYC)."]}